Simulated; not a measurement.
{"property": "capture of carriers at a defect's level", "host": "3C-SiC", "formula": "SiC", "space_group": "F-43m", "defect": "Mn on a site of Si", "symbol": "Mn_Si", "level": "(+1/0)", "series": ["Capture at the levels of Mn_Si in 3C-SiC", "Capture at the (+1/0) level of Mn_Si in 3C-SiC, alone and with a neighbouring defect", "Capture at the (+1/0) level of defects on a site of Si in 3C-SiC", "Capture at the (+1/0) level of Mn on a group-IV site, in several hosts"], "method": "Every value is calculated by DFT, and not measured, in our plane-wave PAW DFT code. Each is under its method's name: the screened hybrid HSE06; DD-r²SCAN, which is r²SCAN with a share of 1/ε∞ = 0.153 of unscreened exact exchange; the middle-range hybrid HISS; or plain r²SCAN, whose gap is too narrow. The cell has 216 sites, on r²SCAN's lattice, with a shifted 2×2×2 k-mesh and smooth cutoffs centred on 390 eV (HSE06 and HISS) and 480 eV (DD-r²SCAN and r²SCAN). Each charge's start came from a search of many sites, shapes and spins in r²SCAN and HSE06. HSE06 relaxed those starts. To find two states that a downhill path joins, one charge's structure is then given the other charge and relaxed. Each method relaxed both states at those spins, and followed each along the line through the minima, with closed shells kept unpolarised. Lower electronic states were searched for at both minima's structures, and not at the other points. The points take a looser SCF tolerance than the default, which moved a test's energy by under 0.2 meV. Where the carrier leaves its orbital on the defect, the difference of the two curves is extended as a straight line. Levels have Kumagai and Oba's correction (Phys. Rev. B 89, 195205), and count from that method's own band edges. The ions beyond the cell are added, as a second vibration that a point charge displaces, to the relaxation energies, Huang–Rhys factors, light, barriers and cross-sections. Cross-sections follow Alkauskas, Yan and Van de Walle (Phys. Rev. B 90, 075202), on each method's anharmonic curves. All take HSE06's electron–phonon coupling with the bands within 26 meV of the edge, uncorrected for the cell's charge, and a point charge's Sommerfeld factor at HSE06's harmonic mean mass. That analysis is by our own code. There is no spin–orbit coupling, dispersion term, vibrational entropy or narrowing of the gap by vibrations.", "lab_check": {"result": "This kind missed most of the marks that were set before it was compared with measurements. Only its levels passed. The figures are HSE06's, mostly for Si, Ge and GaN, and no gate oxide or silicon nitride was checked.", "levels": "Passed in HSE06 and DD-r²SCAN, and missed in the other two. 55 of 57 were found, and missed by 0.13 eV on average (10% of the gap), and by up to 0.67. DD-r²SCAN's missed by 0.13, HISS's by 0.18 and r²SCAN's by 0.28. Differences within a host missed by 0.14 eV, which is 90% of their mean size, though those over 0.2 eV had the right sign in 93% of pairs. The only three in oxides (Ga₂O₃ and ZnO) were all about 0.4 eV too shallow (34 to 71% of their depth). HSE06's gaps of GaN and AlN are 8% too narrow, and the other hybrids' 5 to 16% too wide. Oxides' gaps may be further off.", "relaxation_energies": "Missed. 20 were too large by 0.17 eV on average (53% of the measured mean), as an offset and not a factor, and the other hybrids' were larger still. In GaN about 0.07 eV of that comes from how the measured ones are defined. Changes within a host were good to 28%, and those over 0.1 eV had the right sign in 96% of pairs. Ten phonon energies were 37% too low, largely as they leave out the ions beyond the cell.", "light": "Missed. All 16 energies were too low, by 0.45 eV on average (17%; DD-r²SCAN's missed by 12% and HISS's by 11%) and by up to 1.3 in ZnO, though changes over 0.2 eV within a host all had the right sign. Ten widths in GaN were within 11% on average, but their order was unreliable.", "cross_sections": "Missed badly. 30 of 44 got a value. The 16 that release under three times their relaxation energy were off by a median factor of 10, and by up to 10⁵. The other 14 were off by a median factor of about 6,000, and by up to 10¹⁰ or more, nearly all too low, as were all 7 at attractive centres.", "barriers": "Missed. The cross-sections' own had a value for only 11, which missed by 0.02 eV on average, or as much as their size. Of the 16 classical barriers on the curves, 8 were under 0.1 eV, and the rest were 0.12 to 2.3 eV. So a high barrier or a small cross-section here doesn't show that the real capture is slow."}, "known_error": "A random sample, of 69 levels of 25 defects, was repeated in HSE06 in a cell about twice as large, at one k-point. In gaps over 2 eV the levels moved by 0.3% of the gap on average, the relaxation energies by 1.5% of their mean and the barriers by 5% of theirs. In narrower gaps those were 1.3%, 7% and 27%, the last mostly in a few cases. Cross-sections typically moved under twofold, but at worst by over 10⁵ (in Ge). By the later, fuller set of those repeats, about one in nine distances between the minima, and one in seven Huang–Rhys factors, moved by 10% or more. Searching 26 crossings in all coordinates changed their barriers by about 20% of their mean, and lowered 5 by over 0.1 eV. In a small cell, VASP's HSE06 repeated 172 sums of the two relaxation energies to 0.3% of their mean in the wider gaps, and to 0.5% in the narrower. In one more it ended in another electronic state, and was 55% higher. A barrier that rests on an extended curve is rough. Searching 47 defects again, with three times the random moves, found a state that was over 0.1 eV lower at 5 of their 154 stable charges (3%), all in oxides.", "definitions": "Q is the mass-weighted distance along the straight line from the higher charge's minimum (x = 0) to the lower's (x = 1). A charge's relaxation energy is its energy at the other's structure above its own minimum. Its phonon energy is from the cell's curvature along Q about that minimum, and its Huang–Rhys factor counts the phonons in its relaxation. A barrier on the curves is the least classical energy at which the two states meet, with the carrier at its band's edge. Tunnelling or a crossing off the line can make a real activation energy far lower, and a repulsive centre's field adds to it. Marcus's is (released − λ)²/4λ, for the mean relaxation energy λ, where the two are within twofold. A capture is inverted if it releases more than the final charge's relaxation energy. Light's energies are vertical ones, between the level and that band's edge. They're given where they lie in the gap and both charges keep the carrier on the defect, and don't show that it glows. A width is at half height, for a Gaussian. It takes one vibration along the line for all those in the cell, and so is narrower than they would give wherever soft and stiff ones both take part. A cross-section is for direct capture by many phonons alone, into one final structure, and is the coefficient over √(3kT/m), with the density-of-states mass. It leaves out capture through excited or hydrogen-like states, other vibrations, Auger capture and light, so a real one can be far larger. The carrier is taken to be in its band, though many oxides trap holes by themselves. A host's atom between the sites, with an empty site beside it, has sometimes just swung aside by about 1 Å, with its bonds whole. A small v is a vacancy.", "notes_with_values_in_HSE06_unless_they_name_another_method": ["Some of these results are doubtful; see the notes after them."], "band_gap_eV": {"HSE06": 2.23, "DD-r²SCAN": 2.6, "HISS": 2.75, "r²SCAN": 1.72}, "level_above_valence_band_eV": {"HSE06": 1.14, "DD-r²SCAN": 1.31, "HISS": 1.23, "r²SCAN": 1.08}, "distance_between_the_minima_u½Å": {"HSE06": 0.84, "DD-r²SCAN": 0.82, "HISS": 0.73, "r²SCAN": 0.78}, "longest_move_of_an_atom_Å": {"HSE06": 0.07, "DD-r²SCAN": 0.07, "HISS": 0.08, "r²SCAN": 0.07}, "part_of_each_relaxation_energy_from_ions_beyond_the_cell_eV": 0.08, "states": [{"charge": 1, "net_spin_μB": 2, "structure_in_HSE06": "One Mn lies on a 4-fold site of Si, with 4 C at 1.91 Å.", "relaxation_energy_eV": {"HSE06": 0.35, "DD-r²SCAN": 0.35, "HISS": 0.32, "r²SCAN": 0.34}, "phonon_energy_meV": {"HSE06": 57, "DD-r²SCAN": 58, "HISS": 60, "r²SCAN": 61}, "Huang_Rhys_factor": {"HSE06": 5.4, "DD-r²SCAN": 5.2, "HISS": 4.6, "r²SCAN": 5.0}}, {"charge": 0, "net_spin_μB": 3, "structure_in_HSE06": "One Mn lies on a 4-fold site of Si, with 4 C at 1.96 to 1.97 Å.", "relaxation_energy_eV": {"HSE06": 0.4, "DD-r²SCAN": 0.38, "HISS": 0.35, "r²SCAN": 0.36}, "phonon_energy_meV": {"HSE06": 61, "DD-r²SCAN": 63, "HISS": 66, "r²SCAN": 63}, "Huang_Rhys_factor": {"HSE06": 5.8, "DD-r²SCAN": 5.4, "HISS": 4.8, "r²SCAN": 5.0}}], "electron_capture": {"reaction": "Mn_Si(+1) + e⁻ → Mn_Si(0)", "centre": "attractive", "energy_released_eV": {"HSE06": 1.08, "DD-r²SCAN": 1.3, "HISS": 1.52, "r²SCAN": 0.64}, "barrier_rests_on_an_extended_curve_in": "HSE06, DD-r²SCAN, HISS and r²SCAN", "barrier_on_the_curves_eV": {"r²SCAN": 0.05}, "Marcus's_barrier_eV": {"HSE06": 0.34, "DD-r²SCAN": 0.6, "HISS": 1.05, "r²SCAN": 0.06}, "emitted_light_eV": {"HSE06": 0.69, "DD-r²SCAN": 0.92, "HISS": 1.17, "r²SCAN": 0.29}, "its_width_at_0_K_eV": {"DD-r²SCAN": 0.36, "HISS": 0.4}, "absorbed_light_that_frees_the_carrier_eV": {"HSE06": 1.43, "DD-r²SCAN": 1.64, "HISS": 1.84, "r²SCAN": 0.98}, "doubts_on_the_cross_section": "An attractive centre often captures much faster through its hydrogen-like states.", "direct_multiphonon_cross_section_at_300_K_cm²": {"HSE06": 1.7e-16, "DD-r²SCAN": 3.1e-18, "HISS": 1.4e-19, "r²SCAN": 5.5e-15}, "its_range_among_the_hybrids_in_decades": 3.1, "in_HSE06": {"coupling_eV_per_u½Å": 0.03, "coupling_taken_at": "Mn_Si(0)", "Sommerfeld_factor_at_300_K": 8.8, "coefficient_at_300_K_cm³_per_s": 3.6e-09, "cross_section_cm²": {"150 K": 2.3e-16, "450 K": 2e-16}, "its_activation_energy_near_300_K_eV": 0.0}}, "hole_capture": {"reaction": "Mn_Si(0) + h⁺ → Mn_Si(+1)", "centre": "neutral", "energy_released_eV": {"HSE06": 1.14, "DD-r²SCAN": 1.31, "HISS": 1.23, "r²SCAN": 1.08}, "Marcus's_barrier_eV": {"HSE06": 0.4, "DD-r²SCAN": 0.61, "HISS": 0.6, "r²SCAN": 0.38}, "emitted_light_eV": {"HSE06": 0.79, "DD-r²SCAN": 0.96, "HISS": 0.91, "r²SCAN": 0.74}, "its_width_at_0_K_eV": {"HSE06": 0.36, "DD-r²SCAN": 0.36, "HISS": 0.36, "r²SCAN": 0.37}, "absorbed_light_that_frees_the_carrier_eV": {"HSE06": 1.54, "DD-r²SCAN": 1.69, "HISS": 1.58, "r²SCAN": 1.44}, "doubts_on_the_cross_section": "In HSE06 the capture releases over three times its relaxation energy, where one vibration gives far too little, and other routes usually take over.", "direct_multiphonon_cross_section_at_300_K_cm²": {"HSE06": 1e-18, "DD-r²SCAN": 8.6e-20, "HISS": 2.1e-19, "r²SCAN": 2.8e-18}, "its_range_among_the_hybrids_in_decades": 1.1, "in_HSE06": {"coupling_eV_per_u½Å": 0.039, "coupling_taken_at": "Mn_Si(0)", "Sommerfeld_factor_at_300_K": 1.0, "coefficient_at_300_K_cm³_per_s": 9.3e-12, "cross_section_cm²": {"150 K": 9.8e-19, "450 K": 1.6e-18}, "its_activation_energy_near_300_K_eV": 0.02}}, "agreement_between_methods": {"the_level_lies": {"in the gap's upper half": "HSE06, DD-r²SCAN and r²SCAN", "in the gap's lower half": "HISS"}, "the_lower_barrier_on_the_curves_is": {"the electron's": "HSE06, DD-r²SCAN and r²SCAN", "neither, within 0.05 eV or both too high": "HISS"}, "the_electron's_capture_is": {"inverted": "HSE06, DD-r²SCAN, HISS and r²SCAN"}, "the_hole's_capture_is": {"inverted": "HSE06, DD-r²SCAN, HISS and r²SCAN"}, "range_of_λ_among_the_hybrids_as_percent_of_its_mean": 11}, "atoms_in_HSE06": {"orbital_that_takes_the_carrier": "By Löwdin's projections at x = 0.5 and one k-point, which can make like atoms differ, it has 27% on Mn1 (mostly d), 12% on C4 (mostly p), 12% on C2 (mostly p), 12% on C1 (mostly p) and 11% on C3 (mostly p), and 3% on the half of the atoms that is furthest from the defect.", "bonds_and_near_distances_that_change_most_Å_from_+1_to_0": ["C4–Mn1 1.912 → 1.965", "C1–Mn1 1.912 → 1.965", "C2–Mn1 1.912 → 1.965", "C3–Mn1 1.912 → 1.965", "C4–Si1 1.908 → 1.861", "C1–Si2 1.908 → 1.861"], "columns": "atom | place at x = 0, in Å from the defect's middle | move to x = 1, in Å | moments at x = 0 and 1, in μB | Bader charges likewise", "nearest_atoms": ["Mn1 | 0.00 0.00 0.00 | 0.00 0.00 0.00 | 2.52 3.12 | 1.27 1.29", "C1 | -1.10 -1.10 1.10 | -0.01 -0.07 0.01 | -0.10 -0.05 | -2.32 -2.48", "C2 | 1.10 -1.10 -1.10 | 0.01 -0.07 -0.01 | -0.10 -0.06 | -2.32 -2.48", "C3 | 1.10 1.10 1.10 | 0.01 0.07 0.01 | -0.10 -0.06 | -2.32 -2.48", "C4 | -1.10 1.10 -1.10 | -0.01 0.07 -0.01 | -0.10 -0.05 | -2.32 -2.48", "Si1 | 0.02 2.19 -2.19 | -0.02 0.02 0.01 | 0.00 0.01 | 2.85 2.86", "Si2 | 0.02 -2.19 2.19 | -0.02 -0.02 -0.01 | 0.00 0.01 | 2.85 2.86"]}, "curves_in_HSE06": {"columns": "x | Q in u½Å | the cell's energy in eV above its own minimum, of Mn_Si(+1) | of Mn_Si(0). Brackets mark a point that the curve leaves out, as one charge's electrons are changing their state there or before it, and a dash one that wasn't obtained.", "points": ["-2.94 | -2.47 | 2.606 | –", "-2.18 | -1.83 | 1.407 | –", "-1.45 | -1.22 | 0.608 | –", "-0.71 | -0.60 | 0.145 | (0.742)", "0.00 | 0.00 | 0.000 | (0.315)", "0.25 | 0.21 | 0.017 | 0.180", "0.50 | 0.42 | 0.068 | 0.080", "0.75 | 0.63 | 0.153 | 0.020", "1.00 | 0.84 | 0.270 | 0.000", "1.66 | 1.40 | 0.735 | 0.140", "2.37 | 1.99 | 1.477 | 0.600", "3.09 | 2.60 | (2.492) | 1.402", "3.85 | 3.23 | (3.836) | 2.604"]}, "host_crystal": {"primitive_cell_Å": ["2.1783 -2.1783 0.0000", "-2.1783 0.0000 -2.1783", "2.1783 2.1783 0.0000"], "supercell_matrix": [[-3, 0, 3], [-3, 0, -3], [-3, -6, -3]], "nearest_image_Å": 13.1, "means_over_directions_in_r²SCAN": {"optical_permittivity": 6.55, "static_permittivity": 9.86, "mean_longitudinal_optical_phonon_meV": 121}, "masses_of_one_band_and_valley_in_HSE06": {"electron": {"density_of_states": 0.32, "harmonic_mean": 0.28}, "hole": {"density_of_states": 1.7, "harmonic_mean": 0.46}}}, "notes_on_the_results": {"notes_with_values_in_HSE06_unless_they_name_another_method": ["In HSE06 and r²SCAN the carrier changes its orbital on the defect between the minima. The curves keep to one orbital, so barriers beyond that change are less sure."]}, "run_times": ["HSE06 relaxation and search for lower electronic states in our DFT code, 3 runs (216 atoms): 33 to 87 s each on one H100.", "HSE06 in our DFT code: both charges' relaxations, the points of both curves, and the searches for lower electronic states (216 atoms): 596 s on one H100.", "HSE06 relaxation of the perfect supercell, and band edges in the primitive cell, in our DFT code (216 atoms): 14 s on one H200.", "HSE06 electron–phonon couplings with the band edges in our DFT code (216 atoms): 204 s on one H100.", "DD-r²SCAN in our DFT code: both charges' relaxations, the points of both curves, and the searches for lower electronic states (216 atoms): 699 s on one H100.", "DD-r²SCAN relaxation of the perfect supercell, and band edges in the primitive cell, in our DFT code (216 atoms): 14 s on one H200.", "HISS in our DFT code: both charges' relaxations, the points of both curves, and the searches for lower electronic states (216 atoms): 586 s on one H100.", "HISS relaxation of the perfect supercell, and band edges in the primitive cell, in our DFT code (216 atoms): 27 s on one H200.", "r²SCAN in our DFT code: both charges' relaxations, the points of both curves, and the searches for lower electronic states (216 atoms): 2,511 s on 32 vCPUs (AMD EPYC 9755).", "r²SCAN relaxation of the perfect supercell, and band edges in the primitive cell, in our DFT code (216 atoms): 96 s on 32 vCPUs (Intel Xeon)."]}